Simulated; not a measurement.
{"formula": "CaC2", "space_group": "Immm", "property": "dielectric response", "method": {"name": "r²SCAN perturbation theory, at 0 K", "program": "dft", "known_error": "In our tests against measurements, in r²SCAN, electronic permittivities of main-group and closed-shell compounds were typically 4% too high (65 crystals), and static ones under 20 were 4% off (85, mostly measured at room temperature)."}, "notes": ["The indices and the reflectance, at normal incidence, hold well below the gap and above the vibrations, and the polarisability is by Clausius and Mossotti's relation. A single permittivity is a mean over directions, and the single index and the reflectance follow from the mean electronic permittivity. The principal indices are listed lowest first, and the birefringence is their spread.", "Tensors have x along a and y in the plane of a and b, and a Born tensor is that of the atom at its site's listed position, with a row for each direction of the field.", "The listed frequencies are harmonic, at Γ and transverse, with each degenerate set given once. Stability away from Γ wasn't calculated.", "The remaining notes are on the crystal's structure and ground state.", "The gap in r²SCAN is typically 20 to 30% too narrow, by our tests."], "values": {"static_permittivity": 8.84, "electronic_permittivity": 3.65, "ionic_permittivity": 5.18, "refractive_index": 1.91, "principal_refractive_indices": [1.807, 1.86, 2.058], "birefringence": 0.252, "reflectance_below_the_gap": 0.098, "electronic_polarisability_Å3_per_formula_unit": 5.5, "static_permittivity_tensor": [[8.15, 0, 0], [0, 9.81, 0], [0, 0, 8.56]], "electronic_permittivity_tensor": [[3.26, 0, 0], [0, 4.24, 0], [0, 0, 3.46]], "born_charges_e": [{"site": "Ca", "mean": 2.32, "tensor": [[2.22, 0, 0], [0, 2.35, 0], [0, 0, 2.4]]}, {"site": "C", "mean": -1.16, "tensor": [[-1.11, 0, 0], [0, -1.17, 0], [0, 0, -1.2]]}], "infrared_active_frequencies_cm-1": [257, 260, 275], "permittivity_that_each_adds": [1.86, 1.63, 1.7], "other_optical_frequencies_cm-1": [215, 326, 1930], "highest_polar_longitudinal_frequency_cm-1": 433}, "measured": ["Measured on CaC2 (I4/mmm): highest zone-centre phonon 1858 cm⁻¹ (Raman).", "Measured on CaC2 (tetragonal, I4/mmm): refractive index 1.75 (at 589 nm, single value).", "Measured on CaC2 (tetragonal, I4/mmm): refractive index 1.75 (at 589 nm, 298 K).", "Measured on CaC2 (I4/mmm): size of the birefringence 0.05 (at 589 nm).", "Measured on CaC2 (orthorhombic): size of the birefringence 0.05."], "structure": {"cell": {"a": 3.779, "b": 4.87, "c": 5.33}, "sites": [["Ca", "2a", 0, 0, 0], ["C", "4h", 0, 0.1282, 0.5]], "relaxed_in": "r²SCAN", "starting_structure": "a calculated one from the Materials Project"}, "ground_state": {"method": "r²SCAN", "program": "dft", "energy_above_hull_meV_per_atom": 97, "magnetic_order": "none"}, "notes_on_the_results": {"notes": ["Of the 5.18 that the ions add to the mean permittivity, 1.86 comes from the vibration at 257 cm⁻¹ (kinetic energy 63% C and 37% Ca), 1.70 from that at 275 cm⁻¹ (63% C and 37% Ca) and 1.63 from that at 260 cm⁻¹ (63% C and 37% Ca). The polar vibrations' mean frequency, weighted by what each adds and taken over inverse squares, is 263 cm⁻¹.", "The lowest optical vibration's kinetic energy is 100% C, and the highest one's 100% C.", "The structure's symmetry forbids piezoelectricity.", "The remaining notes are on the crystal's structure and ground state.", "Another structure of this formula, one from the Materials Project in space group C2/c, lies 7 meV per atom below the crystal."]}, "run_times": {"this_property": ["r²SCAN DFPT Γ-point phonons, permittivity and Born charges with their ground state (3 atoms, 7×7×7 k-mesh, further k-points of its own for the field's response): 21 s on 4 vCPUs (Intel Xeon)."]}}